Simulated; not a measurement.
{"formula": "YSc4Rh5", "space_group": "P4/mmm", "property": "Bader charges", "method": {"name": "r²SCAN, with Bader's analysis of the density", "program": "our DFT code", "known_error": "In our tests on over 100 crystals, our DFT code's and VASP's mean charges of an element differed by 0.01 e in the median, and by about 0.3 e at most, in perchlorates, where our DFT code's match a calculation with all the electrons."}, "notes": ["A Bader charge is not an oxidation state: in a salt it's usually smaller, and in an alloy it also counts how the atoms share the space.", "Our own script averages the atoms' charges, and gives any maximum of the density on a bond between two like atoms of a non-metal or metalloid to those atoms.", "Electrons between the atoms, as in an electride, count as an atom's unless the density has a maximum there."], "structure": {"cell": {"a": 3.239, "c": 16.388}, "sites": [["Y", "1a", 0, 0, 0], ["Sc", "2g", 0, 0, 0.2069], ["Sc", "2g", 0, 0, 0.4024], ["Rh", "1d", 0.5, 0.5, 0.5], ["Rh", "2h", 0.5, 0.5, 0.1126], ["Rh", "2h", 0.5, 0.5, 0.3057]], "relaxed_in": "r²SCAN", "starting_structure": "a calculated one from the Alexandria database"}, "values": {"mean_charges_e": {"Y": 1.57, "Sc": 1.58, "Rh": -1.58}, "mean_basin_volumes_Å3": {"Y": 14.2, "Sc": 10.2, "Rh": 23.4}}, "ground_state": {"method": "r²SCAN", "program": "our DFT code", "energy_above_hull_meV_per_atom": 17, "magnetic_order": "none"}, "run_times": {"this_property": ["Our DFT code, r²SCAN single point with Bader charges (10 atoms, 484 k-points): 23 s on 4 vCPUs (AMD EPYC)."]}}